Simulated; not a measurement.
{"formula": "PtS6Br2", "space_group": "P-1", "property": "relaxed structure and formation energy", "method": {"name": "r²SCAN+rVV10", "program": "dft", "known_error": "On crystals of molecules or chains in our tests, it missed measured formation enthalpies by 0.07 eV per atom and volumes by 3% on average. Its competing phases and elements may have used any of our builds. Put on one zero, their energies agreed within 0.13 meV per atom in nine of ten, but about one magnetic run in fifty ended in another state."}, "notes": ["The values with spin–orbit coupling rest on a further run, with no atom moved. All the others leave it out.", "The hull is built from a list of measured and predicted phases of these elements, in the same method. Most of those were relaxed by a learned potential and then loosely by DFT, which in a few left the potential's cell as it was.", "In our tests the cohesive energies of 22 transition metals missed by 0.4 eV per atom on average, and a compound carries its elements' errors in proportion.", "A label such as S1 counts that element's sites, in the structure's order.", "The formation energy is relative to fcc Pt, orthorhombic S₈ and solid Br₂.", "Our list of phases has no other structure of this formula, so none was compared.", "In our tests on compounds of Rh, Ir, Pd, Pt or Au with oxygen or a halogen, the gap in r²SCAN+rVV10 was typically 30 to 50% narrower than HSE06's, which may itself be too wide."], "structure": {"cell": {"a": 4.337, "b": 7.234, "c": 7.756, "alpha": 63.79, "beta": 84.78, "gamma": 81.59}, "sites": [["Pt", "1a", 0, 0, 0], ["S", "2i", 0.0544, 0.513, 0.737], ["S", "2i", 0.1418, 0.2343, 0.4912], ["S", "2i", 0.1415, 0.7299, 0.2847], ["Br", "2i", 0.3933, 0.823, 0.858]], "relaxed_in": "r²SCAN+rVV10", "before_relaxation": {"source": "a calculated one from the Open Quantum Materials Database", "space_group": "P-1", "cell": {"a": 5.008, "b": 7.416, "c": 7.892, "alpha": 62.8, "beta": 79.11, "gamma": 85.68}, "sites": [["Pt", "1a", 0, 0, 0], ["S", "2i", 0.0604, 0.5139, 0.727], ["S", "2i", 0.1085, 0.2501, 0.4813], ["S", "2i", 0.1291, 0.7389, 0.2683], ["Br", "2i", 0.3526, 0.8746, 0.8178]]}}, "values": {"formation_energy_eV_per_atom": -0.119, "energy_above_hull_meV_per_atom": 51, "cohesive_energy_eV_per_atom": 3.18, "band_gap_eV": 1.56, "gap_is_direct": true, "least_direct_gap_eV": 1.56, "density_g_per_cm3": 4.21, "volume_Å3_per_atom": 23.99, "magnetic_order": "none", "formation_energy_with_spin_orbit_eV_per_atom": -0.11, "band_gap_with_spin_orbit_eV": 1.53, "least_direct_gap_with_spin_orbit_eV": 1.53, "dimensions_of_bonding": 1, "is_polar": false, "nearest_neighbours_Å": {"S–S": 2.04, "Pt–S": 2.27, "Pt–Br": 2.45}, "neighbours": {"Pt": "2 S at 2.27 Å and 2 Br at 2.45 Å [PtS₂Br₂ square, angles 85 to 95°]", "S1": "2 S at 2.04 and 2.14 Å (101° apart)", "S2": "2 S at 2.04 and 2.12 Å (99° apart)", "S3": "2 S at 2.12 and 2.14 Å and 1 Pt at 2.27 Å", "Br": "1 Pt at 2.45 Å"}, "lowest_mixture_of_other_formulas": [{"formula": "S2Br2", "space_group": "Aea2", "share_of_atoms": 0.444, "formation_energy_eV_per_atom": -0.05, "structure_is_from": "the Materials Project"}, {"formula": "PtS2", "space_group": "P-3m1", "share_of_atoms": 0.333, "formation_energy_eV_per_atom": -0.444, "structure_is_from": "the Materials Project"}, {"formula": "S", "share_of_atoms": 0.222}], "energy_above_that_mixture_meV_per_atom": 51}, "notes_on_the_results": {"notes": ["DFT reaches this structure both by itself and after a learned potential has taken the relaxation's first steps. No distortion of lower symmetry was looked for, except any that an order of spins or orbitals brings, so the crystal may be unstable against one.", "The strongest bonds, judged by their lengths, form chains, and the shortest contact between those is S–Br at 3.34 Å.", "No moments survive from a start with parallel spins.", "The band gap is direct, at the zone-boundary point k = (0.5, 0.5, 0.5). Here k is in the reciprocal axes of the conventional cell."]}, "run_times": {"relaxation_and_ground_state": ["The learned potential PET-MAD, first guess at the structure, which DFT may not use (9 atoms): 10 s on 4 vCPUs (AMD EPYC).", "r²SCAN+rVV10 single point, 2 runs (9 atoms): 7 s (36 k-points) and 39 s (45 k-points, spin-polarised) on 4 vCPUs (Intel Xeon).", "r²SCAN+rVV10 single point (9 atoms, 45 k-points, spin-polarised): 7 s on 16 vCPUs (Intel Xeon).", "r²SCAN+rVV10 relaxation, 4 runs (9 atoms): from 6 s (36 k-points, 2 steps) to 13 s (45 k-points, 11 steps) on 16 vCPUs (Intel Xeon), summing to 40 s.", "r²SCAN+rVV10 single point with band energies (9 atoms, 48 k-points, bands at 180 k-points): 10 s on 16 vCPUs (Intel Xeon).", "r²SCAN+rVV10 single point with band energies (9 atoms, 48 k-points, bands at 7 k-points): 8 s on 4 vCPUs (Intel Xeon).", "r²SCAN+rVV10+SOC single point with band energies (9 atoms, 36 k-points, bands at 13 k-points): 9 s on 16 vCPUs (Intel Xeon).", "Together these used 22 vCPU-minutes."]}}